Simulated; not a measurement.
{"formula": "BaAs2O6", "space_group": "C2/c", "property": "orbital make-up of the electronic states", "method": {"name": "r²SCAN, with Löwdin's projections of the states", "program": "our DFT code", "known_error": "In our tests on 61 crystals, our DFT code and VASP agreed within 0.05 eV on a centre and 1 point on a share nine times in ten, but another choice of orbitals often changes a share by 10 to 60% of itself, and typically moves a centre by 0.1 eV, or by 0.3 for an early metal's d and 0.7 for a metal's p."}, "notes": ["Our DFT code projects the states on free atoms' orbitals, made orthogonal by Löwdin's method, and our own script averages over energy, so counts and shares are approximate.", "A shell's centre is the mean energy of the middle 80% of its filled states, over all its element's atoms, and its marks are the means around their 10% and 90% points. Its count includes its share of the bonds, so a formally empty shell has one too.", "What a shell has below the lowest energy that is counted, as in the 2s bands of N, O and F, is left out, so its count can be short.", "Energies are from the valence-band top, and states are counted down to −12 eV, or −17 for Ba 5p and As 4s. A shell may have gaps between its marks, so its centre is a mean and needn't be a level. Weight in a distant band can pull a mark far out, and the centre too.", "The shares of the highest filled and the lowest empty state are means over any states that are degenerate with them. Those within 0.3 eV can differ, since a flatter band nearby can outweigh that state.", "The rest of the states lies in shells that aren't named, such as most elements' outer s, or in no orbital, as between the atoms. At the lowest empty state it is so large that the named shells are a poor description. Most metals' empty p shells aren't projected on, so their neighbours' counts and shares take in part of that weight.", "The empty d shell of Ba is projected on for the shares, and not for the counts.", "The d shell of Ba is wide enough to take in part of the neighbours' states, so its weight in the filled states can be too high.", "These states are calculated without spin–orbit coupling, which would split Ba 5p.", "The remaining notes are on the crystal's structure and ground state.", "A real form can lie above another if it is made at high pressure or temperature. DFT can also misrank two forms, as r²SCAN puts rutile above anatase, and hcp Co above bcc.", "The gap in r²SCAN is typically 20 to 30% too narrow, by our tests."], "structure": {"cell": {"a": 7.357, "b": 17.849, "c": 4.991, "beta": 128.47}, "sites": [["Ba", "4e", 0, 0.1442, 0.25], ["As", "4e", 0, 0.5344, 0.25], ["As", "4e", 0, 0.6878, 0.25], ["O", "8f", 0.1444, 0.2678, 0.6461], ["O", "8f", 0.1776, 0.4695, 0.606], ["O", "8f", 0.1834, 0.3844, 0.0375]], "relaxed_in": "r²SCAN", "starting_structure": "a calculated one from the Materials Project"}, "values": {"filled_shells": {"Ba 5p": {"electrons_per_atom": 5.9, "centre_eV": -9.92, "lower_mark_eV": -10.1, "upper_mark_eV": -8.6}, "As 4s": {"electrons_per_atom": 0.6, "centre_eV": -8.92, "lower_mark_eV": -11.1, "upper_mark_eV": -6.9}, "As 4p": {"electrons_per_atom": 1.2, "centre_eV": -4.89, "lower_mark_eV": -6.7, "upper_mark_eV": -2.8}, "O 2p": {"electrons_per_atom": 5.0, "centre_eV": -2.39, "lower_mark_eV": -6.4, "upper_mark_eV": -0.6}}, "shares_within_0.3_eV_of_the_valence_band_top_percent": {"O 2p": 97, "As 4p": 1, "the rest": 2}, "shares_within_0.3_eV_of_the_conduction_band_bottom_percent": {"O 2p": 30, "As 4s": 30, "the rest": 39}, "shares_of_the_highest_filled_state_percent": {"O 2p": 97, "As 4p": 2, "the rest": 1}, "shares_of_the_lowest_empty_state_percent": {"As 4s": 28, "O 2p": 26, "the rest": 45}}, "ground_state": {"method": "r²SCAN", "program": "our DFT code", "energy_above_hull_meV_per_atom": 10, "magnetic_order": "none"}, "notes_on_the_results": {"notes": ["The highest energy at which Ba 5p holds most of the states is −9.60 eV, with no empty range between that and the next filled states.", "The remaining notes are on the crystal's structure and ground state.", "The crystal lies 10 meV per atom above another structure of this formula, one built by analogy with a form of SrAs₂O₆, in space group P6_3/mcm."]}, "run_times": {"this_property": ["Our DFT code, r²SCAN single point with density of states, 2 runs (18 atoms, 6×6×6 k-mesh, 12×12×12 k-mesh for the density of states): 85 to 86 s each on 16 vCPUs.", "Of these, the runs added for the analysis of the shells used 23 vCPU-minutes.", "Of these, the runs added for the analysis of the band edges used 23 vCPU-minutes."]}}